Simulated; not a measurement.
{"material": "amorphous Hf₀.₈Sr₀.₂O₁.₈ on 4H-SiC", "family": "amorphous insulators on GaN and silicon carbide", "design": {"channel": "4H-SiC", "host": "Hf", "guest": "Sr", "share": 0.2, "nitrogen": 0}, "what": "one cell of amorphous Hf₀.₈Sr₀.₂O₁.₈", "formula": "Hf28Sr7O63", "method": "Quenched from the melt with the learned potential PET-MAD, which also gave the vibrations, and relaxed with its cell in r²SCAN (our DFT code). The gap with vibrations is from one snapshot, so its difference from the gap at rest is noisy. A gap is at Γ. It passes over one filled level for every 20 anions, and up to as many empty ones that are spread over fewer than ten atoms. The optical permittivity is from r²SCAN in VASP.", "check_against_measurements": {"summary": "Barriers for holes were compared with 18 photoemission values from three groups, mostly of simple oxides on GaN. A change of insulator within one group's values was 0.63 eV off, against 1.03 eV for predicting no change, but among the metal oxides alone it was hardly better than predicting no change. Barriers for electrons failed the same check (1.6 eV off, no better than no change), and oxynitrides, the interface's own dipole and the other properties are unchecked.", "properties": {"barrier for holes": {"bar": "missed, with an error in a change of 0.63 eV, where 0.5 was allowed and predicting no change gives 1.03", "least_change_taken_as_resolved": "0.65 eV"}}, "failed": {"barrier for electrons": "an error in a change of 1.63 eV, against a bar of 0.50 and 1.60 for predicting no change"}}, "known_limit": "Against 12 measured cases on GaN and SiC, ten of this method's conduction edges were within about 0.8 eV, as often high as low. MgO's was about 3 eV too low, and that of an oxide of Al and Ti 1.5 eV too high. So a change in the barrier for electrons between insulators was no better than predicting none.", "caveats": ["By our own rule, a cell is partly crystallised if its cations' strongest Bragg peak is over half a perfect crystal's. Glassy ones have 0.15 to 0.4 of it, and some lie between.", "The hybrid's gaps of these glasses can miss those of real films by about 2 eV either way. Silica's is 9.9 eV against a measured 8.9 (Afanas'ev and Stesmans, 2000), and MgO's barriers on GaN are 2.3 eV for holes and 0.1 for electrons, against a measured 1.2 and 2.8 (Supardan and colleagues, 2019)."], "quench_ps": 13.8, "partly_crystallised": false, "density_g_cm3": 7.629, "optical_permittivity_zz": 3.679, "gap_ev": {"r2scan": 4.501, "hse06": 5.52, "dielectric_dependent_pbe0": 6.467, "dielectric_dependent_pbe0_with_vibrations": 6.248}, "cations": {"Hf": {"anions_around": 5.893, "median_bond_angstrom": 2.076}, "Sr": {"anions_around": 6.429, "median_bond_angstrom": 2.605}}, "largest_force_left_ev_angstrom": 0.012, "structure_from_learned_potential": {"lattice_angstrom": [[11.266, 0.0, 0.0], [0.0, 11.266, 0.0], [0.0, 0.0, 11.266]], "sites_fractional": [["O", 0.5116, 0.8974, 0.3176], ["Hf", 0.2781, 0.956, 0.465], ["Hf", 0.2719, 0.0713, 0.1557], ["Hf", 0.8221, 0.3567, 0.0437], ["O", 0.538, 0.9611, 0.6967], ["O", 0.9664, 0.3222, 0.4521], ["O", 0.3673, 0.8144, 0.5206], ["Hf", 0.3949, 0.8107, 0.2071], ["Hf", 0.0152, 0.4029, 0.3078], ["Sr", 0.8157, 0.1803, 0.3431], ["O", 0.8893, 0.1881, 0.0509], ["O", 0.1053, 0.6215, 0.5379], ["Hf", 0.9759, 0.9201, 0.587], ["Hf", 0.2365, 0.765, 0.9259], ["O", 0.6761, 0.8393, 0.4781], ["O", 0.809, 0.9359, 0.7108], ["O", 0.2556, 0.4573, 0.6858], ["O", 0.5633, 0.5814, 0.4582], ["Hf", 0.009, 0.8923, 0.0613], ["O", 0.1124, 0.9184, 0.476], ["Hf", 0.6967, 0.9882, 0.5823], ["Hf", 0.0129, 0.5839, 0.0406], ["O", 0.7785, 0.166, 0.6291], ["O", 0.4486, 0.7119, 0.87], ["O", 0.4623, 0.2878, 0.5677], ["Sr", 0.9652, 0.2911, 0.6708], ["O", 0.1372, 0.9146, 0.9128], ["O", 0.3422, 0.7163, 0.0657], ["O", 0.5722, 0.2059, 0.7645], ["Hf", 0.9271, 0.6309, 0.5892], ["O", 0.5922, 0.574, 0.0863], ["O", 0.0541, 0.0513, 0.6775], ["Hf", 0.404, 0.8214, 0.7078], ["O", 0.1169, 0.7488, 0.0724], ["O", 0.7556, 0.9837, 0.2451], ["O", 0.2475, 0.7396, 0.7414], ["Hf", 0.8462, 0.8034, 0.828], ["O", 0.1964, 0.4498, 0.333], ["O", 0.3275, 0.4634, 0.0781], ["O", 0.6193, 0.0198, 0.0004], ["O", 0.5629, 0.8098, 0.1098], ["Hf", 0.1508, 0.5855, 0.7106], ["O", 0.8257, 0.5393, 0.0454], ["O", 0.8959, 0.9429, 0.9353], ["O", 0.5309, 0.7152, 0.6337], ["Hf", 0.4331, 0.1184, 0.6581], ["O", 0.8502, 0.9911, 0.4745], ["O", 0.0991, 0.0458, 0.1115], ["Hf", 0.4443, 0.5733, 0.9983], ["O", 0.6844, 0.7866, 0.9154], ["O", 0.3939, 0.6848, 0.3252], ["Sr", 0.1093, 0.7229, 0.3348], ["O", 0.4719, 0.4516, 0.8748], ["O", 0.4325, 0.3767, 0.316], ["O", 0.647, 0.3297, 0.035], ["O", 0.5733, 0.1538, 0.2533], ["O", 0.2638, 0.9172, 0.281], ["O", 0.2967, 0.9764, 0.6564], ["Hf", 0.1843, 0.0466, 0.7959], ["O", 0.3632, 0.913, 0.8694], ["O", 0.0156, 0.3989, 0.0103], ["O", 0.3572, 0.11, 0.4873], ["O", 0.0175, 0.5656, 0.214], ["O", 0.905, 0.7293, 0.9908], ["Hf", 0.4773, 0.218, 0.3871], ["Hf", 0.6152, 0.3473, 0.8616], ["Hf", 0.2837, 0.3544, 0.212], ["Sr", 0.2743, 0.3528, 0.8749], ["O", 0.7952, 0.3272, 0.859], ["Hf", 0.0608, 0.2208, 0.0416], ["Sr", 0.3452, 0.4859, 0.4872], ["O", 0.7955, 0.5465, 0.5084], ["Hf", 0.7256, 0.6897, 0.073], ["O", 0.3245, 0.18, 0.2791], ["Hf", 0.6589, 0.5864, 0.6152], ["O", 0.9258, 0.7697, 0.4681], ["Hf", 0.8198, 0.8448, 0.34], ["O", 0.258, 0.2214, 0.059], ["O", 0.4082, 0.9739, 0.0986], ["Hf", 0.597, 0.0008, 0.1815], ["O", 0.9868, 0.7784, 0.7053], ["O", 0.0971, 0.1895, 0.8692], ["O", 0.7443, 0.71, 0.2472], ["O", 0.8512, 0.3657, 0.227], ["O", 0.9585, 0.8535, 0.2287], ["O", 0.9884, 0.5098, 0.7092], ["Sr", 0.7786, 0.1029, 0.8725], ["O", 0.6529, 0.3092, 0.4212], ["O", 0.1011, 0.2825, 0.2115], ["O", 0.7832, 0.6734, 0.7077], ["Hf", 0.5181, 0.7536, 0.4452], ["Hf", 0.6465, 0.2773, 0.5914], ["Hf", 0.5247, 0.8797, 0.9499], ["O", 0.3182, 0.1678, 0.7794], ["O", 0.6463, 0.4295, 0.692], ["O", 0.1491, 0.6007, 0.9017], ["O", 0.5834, 0.1078, 0.5161], ["Sr", 0.6559, 0.478, 0.2902]]}, "structure_after_r2scan": {"lattice_angstrom": [[11.585, -0.185, 0.105], [-0.185, 11.342, 0.19], [0.105, 0.19, 10.971]], "sites_fractional": [["O", 0.5095, 0.8924, 0.3118], ["Hf", 0.2797, 0.9487, 0.4703], ["Hf", 0.2725, 0.0694, 0.1533], ["Hf", 0.8266, 0.3556, 0.0433], ["O", 0.5423, 0.9503, 0.7178], ["O", 0.9651, 0.3306, 0.4601], ["O", 0.3733, 0.8134, 0.522], ["Hf", 0.3926, 0.8088, 0.2003], ["Hf", 0.0211, 0.4003, 0.3085], ["Sr", 0.8024, 0.1803, 0.3366], ["O", 0.8934, 0.1888, 0.0525], ["O", 0.0978, 0.6325, 0.5378], ["Hf", 0.9719, 0.9267, 0.5788], ["Hf", 0.227, 0.7646, 0.9322], ["O", 0.6723, 0.8443, 0.4775], ["O", 0.8115, 0.9367, 0.7081], ["O", 0.2418, 0.4586, 0.6832], ["O", 0.5708, 0.583, 0.4532], ["Hf", 0.0105, 0.8987, 0.0584], ["O", 0.1146, 0.9191, 0.4777], ["Hf", 0.6975, 0.9885, 0.5843], ["Hf", 0.0027, 0.5866, 0.0459], ["O", 0.7718, 0.1654, 0.6303], ["O", 0.4798, 0.7046, 0.8648], ["O", 0.4628, 0.2785, 0.5716], ["Sr", 0.9618, 0.2981, 0.6768], ["O", 0.1423, 0.9185, 0.9075], ["O", 0.3376, 0.707, 0.0616], ["O", 0.5679, 0.2031, 0.7738], ["Hf", 0.923, 0.6359, 0.591], ["O", 0.593, 0.5735, 0.0914], ["O", 0.0505, 0.0598, 0.6662], ["Hf", 0.4081, 0.807, 0.7119], ["O", 0.1111, 0.7552, 0.0813], ["O", 0.7465, 0.9856, 0.2385], ["O", 0.2567, 0.7234, 0.7492], ["Hf", 0.8521, 0.8053, 0.827], ["O", 0.1976, 0.4445, 0.3308], ["O", 0.3288, 0.4598, 0.0711], ["O", 0.622, 0.0229, 0.9923], ["O", 0.5559, 0.8104, 0.1014], ["Hf", 0.1431, 0.5852, 0.7101], ["O", 0.8213, 0.5395, 0.0515], ["O", 0.9068, 0.9479, 0.9266], ["O", 0.5295, 0.7074, 0.6298], ["Hf", 0.4352, 0.1071, 0.6642], ["O", 0.8465, 0.9976, 0.4687], ["O", 0.1012, 0.0478, 0.1083], ["Hf", 0.452, 0.5748, 0.998], ["O", 0.6947, 0.7928, 0.9154], ["O", 0.3949, 0.6825, 0.3257], ["Sr", 0.098, 0.7373, 0.3306], ["O", 0.4848, 0.4483, 0.8808], ["O", 0.4252, 0.3726, 0.3156], ["O", 0.6556, 0.3246, 0.0442], ["O", 0.5722, 0.1495, 0.256], ["O", 0.2652, 0.9104, 0.2812], ["O", 0.2967, 0.9671, 0.665], ["Hf", 0.1733, 0.0548, 0.7866], ["O", 0.3692, 0.8867, 0.8787], ["O", 0.0115, 0.4036, 0.0158], ["O", 0.3659, 0.0983, 0.4882], ["O", 0.012, 0.5676, 0.2245], ["O", 0.9036, 0.7336, 0.9952], ["Hf", 0.4757, 0.2179, 0.3856], ["Hf", 0.6184, 0.3423, 0.8688], ["Hf", 0.2825, 0.3492, 0.2103], ["Sr", 0.2925, 0.3477, 0.8666], ["O", 0.7951, 0.3278, 0.8563], ["Hf", 0.0616, 0.2239, 0.0427], ["Sr", 0.3472, 0.4888, 0.4787], ["O", 0.7949, 0.5536, 0.506], ["Hf", 0.7231, 0.6906, 0.0714], ["O", 0.3238, 0.1746, 0.2781], ["Hf", 0.6594, 0.5874, 0.6151], ["O", 0.919, 0.7793, 0.4676], ["Hf", 0.8124, 0.8529, 0.3377], ["O", 0.2556, 0.2232, 0.0561], ["O", 0.4085, 0.9815, 0.0998], ["Hf", 0.5909, 0.0026, 0.1758], ["O", 0.9865, 0.7851, 0.7026], ["O", 0.0973, 0.1963, 0.8641], ["O", 0.7411, 0.7169, 0.2468], ["O", 0.8584, 0.3618, 0.2292], ["O", 0.952, 0.8659, 0.228], ["O", 0.9807, 0.5146, 0.7138], ["Sr", 0.7852, 0.1028, 0.8724], ["O", 0.6482, 0.3089, 0.4187], ["O", 0.1018, 0.277, 0.2147], ["O", 0.782, 0.6752, 0.7091], ["Hf", 0.5189, 0.7514, 0.4409], ["Hf", 0.6423, 0.274, 0.5944], ["Hf", 0.537, 0.8805, 0.9319], ["O", 0.3157, 0.1624, 0.7765], ["O", 0.6465, 0.4269, 0.6907], ["O", 0.1274, 0.61, 0.9044], ["O", 0.5818, 0.1033, 0.5262], ["Sr", 0.686, 0.4875, 0.2986]]}, "run_times": ["r²SCAN and HSE06 on the channel's crystal in our DFT code (8 atoms): 8 s on 16 vCPUs (Intel Xeon).", "melt, quench and vibrations of the glass with PET-MAD, 6 runs (98 atoms): 1,876 to 2,606 s each on 4 vCPUs (AMD EPYC).", "r²SCAN relaxation of the glass in our DFT code, 6 runs (98 atoms): 123 to 429 s each on 16 vCPUs (AMD EPYC, Intel Xeon).", "levels of the glass in our DFT code, once with HSE06 and twice with dielectric-dependent PBE0, 6 runs (98 atoms): 647 to 1,351 s each on 16 vCPUs (AMD EPYC, Intel Xeon).", "melt and quench of the insulator on the channel with PET-MAD, 10 runs (278 atoms): 771 to 1,670 s each on 16 vCPUs (AMD EPYC, Intel Xeon).", "r²SCAN relaxation of the stack in our DFT code, 10 runs (374 atoms): 268 to 513 s each on 16 vCPUs (AMD EPYC, Intel Xeon)."]}